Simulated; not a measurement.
{"formula": "Pd2PtZn9", "space_group": "P-1", "property": "Bader charges", "method": {"name": "r²SCAN, with Bader's analysis of the density", "program": "our DFT code", "known_error": "In our tests on over 100 crystals, our DFT code's and VASP's mean charges of an element differed by 0.01 e in the median, and by about 0.3 e at most, in perchlorates, where our DFT code's match a calculation with all the electrons."}, "notes": ["Sites are numbered by element in the order of the structure's list, and are given only where an element's atoms differ by 0.05 e or more.", "A Bader charge is not an oxidation state: in a salt it's usually smaller, and in an alloy it also counts how the atoms share the space.", "Our own script averages the atoms' charges, and gives any maximum of the density on a bond between two like atoms of a non-metal or metalloid to those atoms.", "Electrons between the atoms, as in an electride, count as an atom's unless the density has a maximum there.", "The values leave out spin–orbit coupling."], "values": {"mean_charges_e": {"Pd": -0.58, "Pt": -0.99, "Zn": 0.24}, "charges_of_unlike_sites_e": {"Zn1": 0.44, "Zn2": 0.24, "Zn3": 0.13, "Zn4": 0.1, "Zn5": 0.39}, "mean_basin_volumes_Å3": {"Pd": 17.4, "Pt": 20.2, "Zn": 12.8}}, "structure": {"cell": {"a": 4.684, "b": 5.165, "c": 7.242, "alpha": 103.71, "beta": 90.22, "gamma": 91.61}, "sites": [["Pd", "2i", 0.4433, 0.5892, 0.8188], ["Pt", "1a", 0, 0, 0], ["Zn", "1c", 0, 0.5, 0], ["Zn", "2i", 0.066, 0.3321, 0.3328], ["Zn", "2i", 0.083, 0.1636, 0.6641], ["Zn", "2i", 0.4129, 0.7477, 0.4955], ["Zn", "2i", 0.4649, 0.9041, 0.161]], "relaxed_in": "r²SCAN", "starting_structure": "a calculated one from the Alexandria database"}, "ground_state": {"method": "r²SCAN", "program": "our DFT code", "energy_above_hull_meV_per_atom": 65, "magnetic_order": "none"}, "run_times": {"this_property": ["Our DFT code, r²SCAN single point with Bader charges (12 atoms, 528 k-points): 29 s on 16 vCPUs (AMD EPYC)."]}}